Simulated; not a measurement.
{"molecule": "OsO2F2", "what": "The cross section and rate for the ionisation of difluorodioxoosmium by electrons, with its polarisability, in the gas", "formula": "F2O2Os", "about": "Each species is calculated as one molecule in vacuum, in its lowest form found. Molecules are chosen to fill series, and some have never been made.", "series": ["The ions of MO2F2, in the gas", "The ions of OsOₙF2, in the gas", "The ions of OsO2Fₙ, in the gas"], "method": {"structure": "The lowest form found of the neutral, a singlet, from starts that the learned potential OrbMol-v2 proposed. It was relaxed in ωB97X-D3(BJ), in PySCF.", "cross_section": "The binary-encounter-Bethe (BEB) model of Kim and Rudd (Phys. Rev. A 50, 3954), a formula with no fitted constant, on the binding and kinetic energies of Hartree–Fock orbitals from PySCF 2.15.1. Those are in def2-TZVP. The level with the largest share (97%) of the orbital that ωB97X-D3(BJ)'s ion lacks is moved to ωB97M-V's vertical ionisation energy, as is any that lies above that, and the others keep Hartree–Fock's energies, which are often too deep. The rates depend strongly on those levels, so they're rougher than the peak. It's the total over all the ions that a collision gives, but leaves out excitation followed by autoionisation. Orbitals of like energies are listed together. Atoms beyond Ne have that basis uncontracted, and SBKJC core potentials, after Huo and Kim (Chem. Phys. Lett. 319, 576). Ionisation from those cores is left out.", "on_G₀W₀'s_levels": "The same sum, on ωB97X-D3(BJ)'s orbitals in that basis, with their binding energies from PySCF's G₀W₀ (density-fitted, by analytic continuation), and with no level moved. Each estimates a band of the photoelectron spectrum, without spin–orbit coupling, though beyond about 20 eV a real band often breaks up into satellites. Levels that DFT puts deeper than 40 eV only keep DFT's energies, and are marked so. A level's make-up is Löwdin's, in the free atoms' orbitals.", "dipole_and_polarisability": "ωB97M-V without its VV10 term, in PySCF, with all electrons in x2c-TZVPPall and diffuse functions. The polarisability is the electronic part alone, from the dipole in small static fields."}, "checks_against_measurements": ["On 1 measured peak cross section of a transition metal's compound, BEB on Hartree–Fock's levels is off by 0.30 Å² (2.0%), but that is too few to judge. BEB on G₀W₀'s levels is off by 9.7%.", "The rates, and the cross sections away from the peak, aren't checked.", "On 23 measured first photoelectron bands of transition metals' compounds (mostly closed shells), G₀W₀ is off by a mean of 0.25 eV (2.6%) and at most 0.7 eV, which passes the limit of 5% that was set beforehand. Their deeper levels aren't checked.", "On 16 measured polarisabilities (of hydrides, halides, three metallocenes and OsO4), ωB97M-V is off by a mean of 0.31 Å³ (3.6%), which passes the limit of 6% that was set beforehand, as do its trends. It had no case like this one, so this counts as unchecked."], "vertical_ionisation_energy_eV": {"ωB97M-V": 11.06, "PBE0-D3(BJ)": 10.82, "r²SCAN-D4": 10.43, "B2GP-PLYP-D3(BJ)": 10.66, "CCSD(T)": 10.76}, "Hartree–Fock_orbitals_[binding_eV,kinetic_eV,electrons]": [[13.2, 70.9, 2, "moved to the ionisation energy"], [15.4, 61.0, 2], [15.8, 65.5, 2], [16.8, 75.1, 2], [17.3, 69.3, 2], [17.6, 88.4, 2], [17.7, 79.5, 2], [18.6, 73.8, 2], [19.3, 62.0, 2], [19.6, 74.6, 2], [20.3, 65.7, 4], [20.9, 65.2, 2], [36.8, 83.7, 2], [37.7, 80.2, 2], [42.9, 105.7, 4], [69.3, 56.7, 6], [114.5, 43.0, 2], [563.2, 794.7, 4], [716.0, 1013.5, 4]], "BEB_cross_section_Å²": {"12 eV": 0.0568, "15 eV": 0.246, "20 eV": 1.05, "30 eV": 3.55, "50 eV": 6.27, "70 eV": 7.41, "100 eV": 7.96, "200 eV": 7.3, "500 eV": 4.82, "1000 eV": 3.06}, "its_peak": {"eV": 112, "Å²": 7.99}, "BEB_rate_coefficient_for_Maxwellian_electrons_m³_per_s": {"kT = 2 eV": {"value": 4.3e-17, "with_the_methods'_highest_and_lowest_ionisation_energies": [4.3e-17, 6e-17]}, "kT = 3 eV": {"value": 4.8e-16, "with_the_methods'_highest_and_lowest_ionisation_energies": [4.8e-16, 5.8e-16]}, "kT = 5 eV": {"value": 4.5e-15, "with_the_methods'_highest_and_lowest_ionisation_energies": [4.5e-15, 5e-15]}, "kT = 10 eV": {"value": 3.4e-14, "with_the_methods'_highest_and_lowest_ionisation_energies": [3.4e-14, 3.5e-14]}}, "on_G₀W₀'s_levels": {"G₀W₀_levels_[binding_eV,kinetic_eV,electrons,make-up]": [[10.7, 71.7, 2, "53% Os 5d, 22% F 2p"], [13.8, 67.9, 2, "96% O 2p"], [14.2, 79.8, 2, "56% F 2p, 42% O 2p"], [14.8, 80.0, 4, "72% F 2p, 26% O 2p"], [14.9, 70.6, 2, "63% O 2p, 29% F 2p"], [15.2, 81.0, 2, "74% F 2p, 23% O 2p"], [16.3, 75.0, 2, "70% F 2p"], [17.1, 56.9, 2, "45% Os 5d, 39% O 2p"], [17.3, 70.7, 4, "50% F 2p, 29% Os 5d"], [17.7, 63.6, 2, "40% O 2p, 33% Os 5d"], [18.1, 63.2, 2, "37% Os 5d, 33% O 2p"], [30.8, 85.1, 2, "84% O 2s"], [31.6, 81.5, 2, "78% O 2s"], [36.6, 106.6, 4, "92% F 2s"], [61.2, 57.0, 4, "98% Os 5p", "DFT's"], [62.4, 56.2, 2, "95% Os 5p", "DFT's"], [102.3, 43.6, 2, "97% Os 5s", "DFT's"], [526.2, 793.9, 4, "100% O 1s", "DFT's"], [674.3, 1012.9, 4, "100% F 1s", "DFT's"]], "BEB_cross_section_Å²": {"12 eV": 0.0877, "15 eV": 0.375, "20 eV": 1.97, "30 eV": 4.97, "50 eV": 8.05, "70 eV": 9.25, "100 eV": 9.74, "200 eV": 8.72, "500 eV": 5.66, "1000 eV": 3.57}, "its_peak": {"eV": 104, "Å²": 9.74}, "BEB_rate_coefficient_for_Maxwellian_electrons_m³_per_s": {"kT = 2 eV": 7.2e-17, "kT = 3 eV": 8e-16, "kT = 5 eV": 7.1e-15, "kT = 10 eV": 4.8e-14}, "agreement": "Its first level, at 10.67 eV, is 3% below ωB97M-V's vertical ionisation energy without its spin–orbit shift. Its peak is 22% above that on Hartree–Fock's levels, and its rate at kT = 3 eV is 67% above theirs."}, "in_ωB97M-V": {"dipole_moment_D": 1.54, "mean_polarisability_Å³": 6.46}, "atoms_in_ωB97X-D3(BJ)_Å": "Os 0.000 0.000 0.000; O -1.027 -0.203 -1.295; O -0.532 0.717 1.406; F 1.688 0.614 -0.522; F 1.044 -1.518 0.326", "run_times": ["ωB97X-D3(BJ) relaxations of a neutral species, with its vibrations, and its single points in four functionals and with spin–orbit coupling, and its ions at that structure, its Hartree–Fock orbitals and its dipole in small fields, in PySCF (5 atoms): 1,221 s on 4 vCPUs (AMD EPYC).", "ωB97X-D3(BJ) single points of a neutral and its cation, with the neutral's Hartree–Fock orbitals and G0W0 levels, in PySCF (5 atoms): 40 s on 4 vCPUs (AMD EPYC)."]}